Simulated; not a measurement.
{"formula": "C30H26F8N4O2", "space_group": "P-1", "property": "band gap", "method": {"name": "HSE06, without phonons or spin–orbit coupling, but for the values that name the coupling", "program": "dft", "known_error": "In our tests on crystals of molecules or rare-gas atoms, HSE06's gap was 2 to 4.6 eV narrower than our G₀W₀'s and 3.8 narrower than one measured band gap, though 0.3 above one edge of absorption."}, "notes": ["HSE06's band edges were sought on its k-mesh, at points where the ground state's bands lie at or near their edges, and where its own levels pointed to a narrower gap. So a place that symmetry doesn't fix is usually taken from those bands, and is only rough.", "Coordinates of k are in the reciprocal axes of the conventional cell."], "values": {"band_gap_eV": 4.17, "gap_type": "indirect, but nearly direct", "valence_top_at": "zone-boundary point k = (0.5, 0, −0.5)", "conduction_bottom_at": "near k = (−0.33, 0.21, 0.5)", "least_direct_gap_eV": 4.19, "least_direct_gap_at": "zone-boundary point k = (0.5, 0, −0.5)", "band_gap_with_spin_orbit_eV": 4.17}, "structure": {"cell": {"a": 8.279, "b": 9.028, "c": 9.034, "alpha": 93.61, "beta": 99.04, "gamma": 106.62}, "sites": [["C", "2i", 0.0385, 0.032, 0.3566], ["C", "2i", 0.0595, 0.1169, 0.6206], ["C", "2i", 0.0694, 0.3755, 0.7479], ["C", "2i", 0.0816, 0.0683, 0.205], ["C", "2i", 0.0984, 0.1502, 0.4782], ["C", "2i", 0.1219, 0.2422, 0.7487], ["C", "2i", 0.1298, 0.4953, 0.8644], ["C", "2i", 0.2019, 0.3086, 0.451], ["C", "2i", 0.2373, 0.2372, 0.8767], ["C", "2i", 0.247, 0.492, 0.9926], ["C", "2i", 0.2973, 0.3567, 0.9938], ["C", "2i", 0.2954, 0.7689, 0.115], ["C", "2i", 0.3113, 0.6188, 0.1141], ["C", "2i", 0.3395, 0.8006, 0.6741], ["C", "2i", 0.4064, 0.6202, 0.259], ["H", "2i", 0.0184, 0.1508, 0.1587], ["H", "2i", 0.0428, 0.9646, 0.1241], ["H", "2i", 0.1227, 0.3647, 0.3803], ["H", "2i", 0.2192, 0.1226, 0.214], ["H", "2i", 0.2362, 0.8249, 0.0299], ["H", "2i", 0.2596, 0.3851, 0.5555], ["H", "2i", 0.2559, 0.8655, 0.623], ["H", "2i", 0.2791, 0.6765, 0.6365], ["H", "2i", 0.3047, 0.2996, 0.3922], ["H", "2i", 0.3538, 0.8189, 0.7965], ["H", "2i", 0.4018, 0.9628, 0.2897], ["H", "2i", 0.4467, 0.5278, 0.3074], ["H", "2i", 0.4954, 0.8219, 0.5277], ["O", "2i", 0.5063, 0.852, 0.6376], ["N", "2i", 0.375, 0.8458, 0.2503], ["N", "2i", 0.4446, 0.7578, 0.3392], ["F", "2i", 0.0438, 0.61, 0.3692], ["F", "2i", 0.0698, 0.6184, 0.8519], ["F", "2i", 0.2954, 0.1134, 0.8885], ["F", "2i", 0.4105, 0.3403, 0.1106]], "relaxed_in": "r²SCAN+rVV10", "starting_structure": "a measured one from the Crystallography Open Database"}, "ground_state": {"method": "r²SCAN+rVV10", "program": "dft", "energy_above_hull_meV_per_atom": 325, "band_gap_eV": 3.48, "magnetic_order": "none"}, "notes_on_the_results": {"notes": ["At their nearest, the two edges' k-points lie 0.23 Å⁻¹ apart.", "Spin–orbit coupling doesn't change the gap in r²SCAN on this structure, and so is taken not to change HSE06's.", "The remaining notes are on the crystal's structure and ground state.", "Its volume ends 6% smaller than in the measured structure from which it began. The calculation leaves out thermal and zero-point expansion."]}, "run_times": {"this_property": ["HSE06 single point with band energies (70 atoms, 12 k-points, bands at 7 k-points): 18 s on 32 vCPUs (AMD EPYC).", "r²SCAN single point, 2 runs (70 atoms): 16 s (18 k-points) and 21 s (72 k-points) on 16 vCPUs.", "r²SCAN single point with band energies, 2 runs (70 atoms, 18 k-points): 40 s (bands at 78 k-points) and 42 s (bands at 57 k-points) on 16 vCPUs (Intel Xeon).", "r²SCAN+SOC single point with band energies (70 atoms, 18 k-points, with a search for the band edges over many further k-points): 30 s on 16 vCPUs (Intel Xeon).", "Together these used 49 vCPU-minutes.", "Of these, the runs added for a study of the band edges with spin–orbit coupling (methods run: r²SCAN, r²SCAN+SOC) used 40 vCPU-minutes.", "A calculation may also rest on runs that weren't added for it."]}}